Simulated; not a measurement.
{"step": "Ru(CH2CHCHCH2)(PhEt)* → Ru(PhEt)* + CH2CHCHCH2*", "abbreviations": {"PhEt": "ethylbenzene, C8H10"}, "face": "Ru(0001)", "about": "Part of a network of reactions for the thermal atomic layer deposition of Ru on itself. The slab was cut from the crystal at rev-vdW-DF2's lattice (a = 2.711, c = 4.276 Å), and is 6.4 Å thick, with its lowest 50% of atoms held. In rev-vdW-DF2's tests of this slab with Cl, CO and an adatom, a finer k-mesh than the energies' moved an energy of adsorption by up to 0.01 eV (0.5%), a wider cell (where the site was the same) by 0.01 eV (0.6%), and more held layers by 0.07 eV (3.3%), where the percentages are of those energies' mean size.", "method": "Plane-wave PAW DFT in our DFT code. rev-vdW-DF2 made the structures and vibrations, from starts that learned potentials proposed, and r²SCAN+rVV10, optB88-vdW and RPBE are single points on those structures. optB88-vdW is close kin to rev-vdW-DF2, so their agreement shows little, and RPBE has no dispersion, so it binds large fragments too weakly. A star marks what is adsorbed. Each fragment is alone in its cell on a clean face, where a film that grows is crowded and rough. Energies are electronic, with no zero-point energy unless they say so. The slab is Ru100, with its lowest 50 atoms held, in a cell of 1.59 nm² by 25 Å, with a dipole correction. Its k-mesh is 2×2 shifted for structures and 3×3 shifted for energies, which are extrapolated from a Gaussian smearing of 0.2 eV. Each energy had a search for lower electronic states. rev-vdW-DF2's also tested for a magnet, and the other methods have spin only where it found one. Wavenumbers are with the slab held still, so by the reduced mass the stretch of a bond to one of its atoms is too low, by up to about half where that atom is much the lighter. Reactants and products are each at their lowest found, and apart, from runs that aren't among those timed here. For a metal complex that any cycle doses, a whole silane, H2, O2, O3 and N2O, that is only among the forms in which it lands from the gas. Free molecules and solids were relaxed in rev-vdW-DF2 too, in cells and meshes of their own, and each method has one cutoff for them and the slab. Atoms count as bonded within 1.22 times the sum of their covalent radii plus 0.1 Å, and hollows of different stacking aren't told apart.", "search": "The learned potential PET-MAD began 32 scans, and refined the lowest, which it also tried at 24 other places. Another learned potential climbed from 32 copies of the lowest tops. DFT tried 2 of the lowest paths, and a lower one may exist. Moves between sites and conformers are taken to be faster than the step. One calculator jumped between all these structures, which is the likely cause of any warning on its trajectory's energy.", "known_errors": ["Against 15 barriers of small molecules on Ru, Rh, Ir and NiAl, derived from measurements (three are those of functionals that match molecular beams, one of them RPBE), the mean absolute error was 0.41 eV (46% of the mean size) in rev-vdW-DF2, 0.50 (55%) in r²SCAN+rVV10, 0.35 (39%) in optB88-vdW and 0.16 (18%) in RPBE. On average rev-vdW-DF2 put the 7 from the gas 0.56 eV (77%) too low, the 5 splittings on the surface 0.29 eV (31%) too low and the 3 recombinations 0.28 eV (22%) too high. In rev-vdW-DF2, 29 differences between them of over 0.2 eV (0.87 on average) were 58% off, and 86% had the right sign. So rev-vdW-DF2 missed our pass mark (0.2 eV and 25%, with differences under 50% off and 85% right in sign). RPBE met it. Trends between faces are barely tested. No measured case had a halogen, a precursor or a large ligand, or was on Mo or a silicide.", "In all 26 whole reactions that were checked against tabulated enthalpies (of metal halides, carbonyls and RuO₄), all four methods put the way from the gaseous precursor to the film too far uphill, by a mean 1.6 to 1.9 eV a molecule (47% to 57% of the mean size). Their spread doesn't show this error, and how it's shared among the steps is unknown.", "A random 162 steps were searched again on PET-MAD alone, about three times as hard and from another seed. In rev-vdW-DF2 its top was over 0.1 eV lower (about 14% of a typical barrier) in 24, and that much higher in 11. Only 10 of the lower ones were converged saddles that lead to the products, and those were at most 0.5 eV lower.", "As a test of the program alone, VASP made r²SCAN+rVV10 single points on the same structures for 1099 steps of smaller fragments without spin. Its barriers differed from our DFT code's by a mean 0.004 eV (0.6% of their mean size), and by at most 0.03."], "outcome": "The top is a saddle that was converged on DFT's forces, with a negative curvature along its mode. DFT relaxations from its two sides gave the structures before and after it. Those could stop at 0.05 eV/Å, so either may be a shelf and no true minimum. It's the highest point of a path of several stages, not all of which DFT followed.", "top_above_the_reactants_eV": {"rev-vdW-DF2": 0.65, "r²SCAN+rVV10": 0.56, "optB88-vdW": 0.75, "RPBE": 1.2, "range": "0.64 eV, 81% of their mean size (0.19 eV without RPBE)"}, "top_above_the_free_molecule_eV": {"rev-vdW-DF2": -2.87, "r²SCAN+rVV10": -3.45, "optB88-vdW": -2.66, "RPBE": 0.46, "range": "3.91 eV, 166% of their mean size (0.79 eV without RPBE)", "signs": "differ, but only by RPBE's"}, "reaction_energy_eV": {"rev-vdW-DF2": -0.68, "r²SCAN+rVV10": -0.8, "optB88-vdW": -0.7, "RPBE": -0.97, "range": "0.29 eV, 37% of their mean size (0.12 eV without RPBE)", "signs": "agree"}, "rates": {"about": "By transition-state theory, at kT/h over the highest in free energy of the top and the two sides, with no tunnelling, diffusion or count of equivalent paths. Where two fragments meet, a constant is per site, and is to be multiplied by both coverages. The adsorbate's atoms vibrate harmonically on a rigid slab, with imaginary modes and those under 50 cm⁻¹ raised to that, which understates the entropy of what is loosely bound.", "°C": [200, 300, 400], "forward": {"rev-vdW-DF2_zero_point_change_to_the_top_eV": -0.11, "rev-vdW-DF2_prefactor_over_the_top_at_300_°C_per_s": "3.7e+11", "log10_rate_constant_per_s": {"rev-vdW-DF2": [5.8, 6.8, 7.5], "r²SCAN+rVV10": [6.7, 7.6, 8.2], "optB88-vdW": [4.7, 5.9, 6.8], "RPBE": [-0.1, 2.0, 3.4], "range": [6.8, 5.6, 4.8], "range_without_RPBE": [2.0, 1.7, 1.4]}}, "backward": {"rev-vdW-DF2_zero_point_change_to_the_top_eV": -0.13, "rev-vdW-DF2_prefactor_over_the_top_at_300_°C_per_s": "2.3e+11", "log10_rate_constant_per_s": {"rev-vdW-DF2": [-1.5, 0.7, 2.3], "r²SCAN+rVV10": [-1.8, 0.5, 2.2], "optB88-vdW": [-2.8, -0.3, 1.4], "RPBE": [-10.4, -6.6, -3.9], "range": [8.9, 7.3, 6.2], "range_without_RPBE": [1.3, 1.0, 0.9]}}, "from_the_gas": {"about": "Of an ideal gas that is trapped at every collision, and then either leaves or takes this step, on 15 sites a nm².", "collisions_per_site_and_s_at_10_Pa": [5000.0, 4500.0, 4200.0], "log10_chance_per_collision": {"rev-vdW-DF2": [0.0, 0.0, 0.0], "r²SCAN+rVV10": [0.0, 0.0, 0.0], "optB88-vdW": [0.0, 0.0, 0.0], "RPBE": [-9.6, -9.0, -8.5], "range": [9.6, 9.0, 8.5], "range_without_RPBE": [0.0, 0.0, 0.0]}}}, "in_rev-vdW-DF2": {"apart": {"Ru(CH2CHCHCH2)(PhEt)*": "Ru to 3 Ru; C to 1 Ru (×6)", "Ru(PhEt)*": "Ru to 3 Ru", "CH2CHCHCH2*": "C to 1 Ru (×2); C to 3 Ru (×2)"}, "along_the_path": {"before": {"eV_against_the_top_on_the_structures_mesh": -0.53, "parting_Ru1–C5_Å": 2.26, "bonded": "Ru to 4 Ru; C to 2 Ru; C to 1 Ru (×8)"}, "top": {"eV_against_the_top_on_the_structures_mesh": 0.0, "parting_Ru1–C5_Å": 3.28, "bonded": "Ru to 3 Ru; C to 2 Ru (×2); H to 1 Ru; C to 1 Ru (×6)"}, "after": {"eV_against_the_top_on_the_structures_mesh": -0.33, "parting_Ru1–C5_Å": 3.84, "bonded": "Ru to 4 Ru; C to 2 Ru (×2); H to 1 Ru; C to 1 Ru (×6)"}}, "at_the_top": {"bonds_to_the_slab_Å": {"Ru1–Ru(s)": [2.29, 2.54, 2.62], "C2–Ru(s)": [2.27, 2.33], "H4–Ru(s)": [1.97], "C5–Ru(s)": [2.2], "C7–Ru(s)": [2.26], "C9–Ru(s)": [2.21], "C19–Ru(s)": [2.31], "C24–Ru(s)": [2.38], "C26–Ru(s)": [2.13], "C28–Ru(s)": [2.31, 2.51]}, "own_bonds_Å": {"C2–H4": 1.15, "C2–C5": 1.45, "C5–C7": 1.46, "C7–C9": 1.43, "C12–C16": 1.52, "C16–C19": 1.52, "Ru1–C20": 2.16, "C19–C20": 1.47, "Ru1–C22": 2.17, "C20–C22": 1.44, "C22–C24": 1.48, "C24–C26": 1.44, "C19–C28": 1.45, "C26–C28": 1.46}, "bader_charge_e": -0.85, "bader_charges_e": {"Ru1": 0.15, "C2": -0.26, "C5": -0.1, "C7": -0.1, "C9": -0.16, "C12": 0.02, "C16": 0.06, "C19": -0.07, "C20": -0.12, "C22": -0.13, "C24": -0.13, "C26": -0.11, "C28": -0.17}, "work_function_eV": {"clean": 5.29, "with_it": 4.03}, "d_band_centre_of_the_bonded_atoms_when_clean_eV": -1.46, "largest_move_of_a_slab_atom_Å": 0.17, "wavenumbers_cm-1": "63i 77 88 97 105 112 126 139 145 171 185 208 234 243 301 302 322 330 332 384 386 400 471 478 522 553 557 580 685 690 711 729 737 755 773 800 828 830 846 854 889 900 943 947 970 1009 1020 1026 1046 1047 1071 1101 1110 1124 1191 1201 1236 1266 1299 1317 1320 1327 1347 1356 1359 1367 1373 1391 1400 1422 1423 2445 2764 2781 2821 2878 2920 2963 2965 2966 2969 2994 3003 3015 3015 3029 3059", "structure_Å": "Ru1 0.00 0.00 1.86; C2 0.52 4.45 1.84; H3 -0.40 4.85 2.30; H4 1.33 5.26 1.95; C5 0.94 3.12 2.23; H6 0.26 2.54 2.87; C7 2.34 2.72 2.24; H8 2.51 1.69 2.59; C9 3.48 3.58 2.19; H10 4.42 3.17 2.57; H11 3.36 4.65 2.39; C12 -3.90 0.44 3.22; H13 -3.82 0.94 2.23; H14 -4.84 0.77 3.67; H15 -3.07 0.83 3.82; C16 -3.86 -1.08 3.08; H17 -3.97 -1.53 4.09; H18 -4.74 -1.42 2.50; C19 -2.60 -1.67 2.46; C20 -1.32 -1.25 3.04; H21 -1.38 -0.68 3.98; C22 -0.13 -1.99 2.72; H23 0.74 -1.88 3.39; C24 -0.24 -3.35 2.16; H25 0.60 -4.01 2.42; C26 -1.55 -3.95 2.11; H27 -1.70 -4.95 2.52; C28 -2.70 -3.05 2.02; H29 -3.70 -3.52 2.19; Ru(s) 0.40 -1.77 0.08; Ru(s) -1.21 0.70 0.05; Ru(s) 1.78 0.57 0.02; Ru(s) 1.60 5.38 0.00; Ru(s) 0.31 2.98 0.13; Ru(s) 3.04 2.98 0.11; Ru(s) -2.50 -1.70 0.15; Ru(s) -1.05 -4.06 0.04; Ru(s) -3.82 -4.06 0.01"}}, "notes": ["Whatever has over nine atoms other than H is in a wider cell than the rest. Each energy is taken against its own cell's clean slab."], "doubts": ["Some of these results are doubtful; see the notes after them."], "notes_on_the_results": {"doubts": ["Ru(CH2CHCHCH2)(PhEt)* is 0.16 eV higher in rev-vdW-DF2 in the lowest pose found with no bond past the usual limit."]}, "run_times": ["a search for a fragment's poses with the learned potential PET-MAD (129 atoms): 1,349 s on 16 vCPUs (AMD EPYC).", "a search for a step's saddles with the learned potential PET-MAD (129 atoms): 3,543 s on 16 vCPUs (AMD EPYC).", "rev-vdW-DF2 search for a saddle and its ends in our DFT code, with the learned potential PET-MAD choosing the steps (129 atoms): 3,488 s on 16 vCPUs (AMD EPYC).", "rev-vdW-DF2 relaxation of a slab in our DFT code (100 atoms): 82 s on 16 vCPUs (AMD EPYC).", "rev-vdW-DF2 single point on a slab in our DFT code, with a search for lower electronic states, 3 runs (100 to 129 atoms): 47 to 1,522 s each on 16 vCPUs (AMD EPYC).", "r²SCAN+rVV10 single point on a slab in our DFT code, with a search for lower electronic states, 2 runs (100 to 129 atoms): 266 to 653 s each on 16 vCPUs (AMD EPYC).", "optB88-vdW single point on a slab in our DFT code, with a search for lower electronic states, 2 runs (100 to 129 atoms): 78 to 180 s each on 16 vCPUs (AMD EPYC).", "RPBE single point on a slab in our DFT code, with a search for lower electronic states, 2 runs (100 to 129 atoms): 54 to 116 s each on 16 vCPUs (AMD EPYC).", "searches for saddles and their ends with a learned potential, and not DFT (129 atoms): 33 s on one shared H100.", "rev-vdW-DF2 force constants of an adsorbate by finite differences in our DFT code, 5 runs (129 atoms): 1,425 to 1,981 s each on 16 vCPUs (AMD EPYC)."]}